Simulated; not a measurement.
{"formula": "Sc4Ti2Si3N3", "space_group": "C2/c", "property": "plasma frequency and Fermi velocity", "method": {"name": "r²SCAN", "program": "The DFT code and BoltzTraP2 26.3.1", "known_error": "In our tests on 28 metals, its plasma frequencies missed the measured ones by 13% in the median and were mostly too high, most of all in the magnets Fe and FeSn, at 1.7 and 2.6 times the measured."}, "notes": ["BoltzTraP2 interpolated the bands from 3588 irreducible k-points. The sums over the Fermi surface are at 300 K, without spin–orbit coupling. The plasma frequency is Drude's, unscreened. All electrons are taken to have one mean free path λ, which isn't calculated. Correlations that make electrons heavier are left out."], "structure": {"cell": {"a": 9.479, "b": 5.484, "c": 13.4, "beta": 103.69}, "sites": [["Sc", "8f", 0.1158, 0.0794, 0.0966], ["Sc", "8f", 0.2157, 0.0855, 0.4034], ["Ti", "8f", 0.0581, 0.4153, 0.92], ["Si", "4e", 0, 0.8489, 0.25], ["Si", "8f", 0.1331, 0.4512, 0.2493], ["N", "4c", 0.25, 0.25, 0], ["N", "8f", 0.0817, 0.2549, 0.4999]], "relaxed_in": "r²SCAN", "starting_structure": "a calculated one from the Open Quantum Materials Database"}, "values": {"plasma_frequency_eV": 2.33, "rms_fermi_velocity_1e5_m_per_s": 3.1, "resistivity_times_mean_free_path_1e-16_ohm_m2": 30.1, "lowest_plasma_frequency_eV": 1.69, "highest_plasma_frequency_eV": 2.68, "resistivity_times_mean_free_path_along_best_axis_1e-16_ohm_m2": 24.3, "resistivity_times_mean_free_path_along_worst_axis_1e-16_ohm_m2": 46.8}, "ground_state": {"method": "r²SCAN", "program": "dft", "energy_above_hull_meV_per_atom": 132, "magnetic_order": "none"}, "notes_on_the_results": {"notes": ["The plasma frequency is 2.68 eV at 2° from a, 2.50 along b and 1.69 at 2° from the normal to the ab plane, with a root mean square of 2.33. On their own k-mesh, these sums have 0.31 states per eV and atom at the Fermi level.", "The resistivity times λ is 24.3 × 10⁻¹⁶ Ω m² along a, 26.9 along b and 46.8 normal to the ab plane, with a harmonic mean of 30.1."]}, "run_times": {"this_property": ["r²SCAN single point with band energies, 13 runs (24 atoms, 147 k-points): from 27 s (bands at 70 k-points) to 1.9 min (bands at 897 k-points) on 16 vCPUs (Intel Xeon), summing to 14 min.", "BoltzTraP2, band interpolation and Boltzmann transport, 4 runs (24 atoms): from 3 s (8 bands, 70 irreducible k-points) to 9 s (9 bands, 1,357 irreducible k-points) on 4 vCPUs (AMD EPYC), summing to 21 s.", "BoltzTraP2, band interpolation and Boltzmann transport (24 atoms, 9 bands, 3,588 irreducible k-points): 30 s on 32 vCPUs (Intel Xeon).", "Together these used 4.2 vCPU-hours."]}}